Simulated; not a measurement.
{"material": "amorphous SiO₂/largely crystalline HfO₂ with an oxide layer of 75% Ce and 25% Al", "family": "dipole layers between amorphous silica and largely crystalline hafnia", "design": {"dopant": "Al", "codopant": "Ce", "share": 75}, "added_cations_1e14_per_cm2": {"Al": 1.81, "Ce": 5.44}, "method": "Learned potentials made this structure. NEP89 quenched the two films, and PET-MAD relaxed them, and then, with every mass set to 25 u, melted the middle of the stack at 5000 K, held it at 3200 K for 4.5 ps, cooled it to 1400 K in 9 ps and then to 100 K, and relaxed it. r²SCAN at 500 eV (PAW, Γ point, dipole correction) then relaxed it for up to 12 steps, towards 0.12 eV/Å. Atoms tagged 0 stayed where the potentials put them, and those tagged 2 moved as one body. The undoped stacks' and crystalline oxides' values were calculated beforehand in the DFT code, with the same PAW files. A threshold shift is the vacuum step of a blank, which is the same stack with a layer of HfO₂, less this stack's.", "check_against_measurements": "This method missed its check: for six elements, differences between mean shifts were 0.32 V off, where 0.25 was allowed and predicting no change gives 0.44. That supports a large change's direction, and not its size. The other quantities are unchecked. Measured with Al alone, in other stacks: +40 mV for each 10¹⁴/cm² (Suarez-Segovia et al., IEEE Electron Device Letters), and +0.12 V for 0.56 nm of its oxide (Zheng et al., IEEE Transactions on Electron Devices, 2022). No measured shift was compared for Ce.", "limits": "There is no silicon channel, gate metal or fixed charge, and the layer was put at the interface by hand. The potentials have no explicit long-range electrostatics. PET-MAD's energies favour large dipoles more than r²SCAN's do, so it probably exaggerates differences between layers. The slab's free faces can set its gap. The melt's height is fixed by an assumed volume for each oxide, which the added thickness mostly repeats.", "note": "This is one small glass. Its step scatters from glass to glass by 0.6 to 1.2 V, depending on the layer, so only the mean of many is a prediction. A state's shares are as the DFT code divides it among the atoms, and another division would give other shares.", "zero_of_the_shifts": "The blank only adds HfO₂ to HfO₂, which should shift nothing, yet its vacuum step lies 0.26 ± 0.05 V from that of the stack with no layer, for an unknown cause. So the zero of these shifts is unsure by about that much, and those from the blank were mostly more negative than the measured ones.", "threshold_shift_of_all_cells_V": {"mean": -0.369, "standard_error": 0.062, "cells": 121, "mean_from_the_stack_with_no_layer": -0.102}, "r2SCAN": {"vacuum_step_hafnia_less_silica_eV": -1.767, "slab_gap_eV": 1.548, "highest_filled_state_shares": {"O": 0.93, "Si": 0.0, "Hf": 0.03, "Ce": 0.04, "Al": 0.0}, "lowest_empty_state_shares": {"O": 0.04, "Si": 0.0, "Hf": 0.0, "Ce": 0.96, "Al": 0.0}, "threshold_shift_V": -0.232, "largest_force_left_eV_per_angstrom": 0.315, "dopants": {"Al": {"effective_coordination_number": 3.93, "oxygen_bond_angstrom": 1.759, "share_of_its_oxygens_on_Si": 0.57, "share_of_its_oxygens_on_Hf": 0.43}, "Ce": {"effective_coordination_number": 4.86, "oxygen_bond_angstrom": 2.221, "share_of_its_oxygens_on_Si": 0.23, "share_of_its_oxygens_on_Hf": 0.73}}, "Si_O_Si_bridges": 42, "oxygens_on_one_Si": 12, "O_O_bonds": 0}, "HSE06_on_that_structure": {"vacuum_step_hafnia_less_silica_eV": -1.902, "slab_gap_eV": 2.909}, "structure_from_the_learned_potentials": {"cell_angstrom": [10.5, 10.5, 29.0], "elements": "O O O O Si O O Si O O O Si O O Si O O Si O O O O O O O O O O Si O Si O Si O O Si O Si O O O O Si O Si O O Si O O Si Si Si O O Si O O O O O Si Si O Si Si O Si Si Si O O O O O O O O O O O Hf Hf O Hf Hf O O O O O O O O O O O O O Hf O Hf O Hf O O O Hf O O O O Hf O O O O O Hf O Hf O Hf Hf Hf Hf Hf Hf Hf Hf O O O Hf Hf O O Hf O O O Hf O Hf O O Ce O O O O O Ce Ce O O Ce O Ce Al O O Al Ce O O O", "tags": "10111101010011110011001101001001100010001001010101010111000000010100100111211111222121211122212122222212121112221111221211211111212212222222111211111111111111111111111", "positions_angstrom": [[0.974, 1.848, 9.802], [8.316, 8.392, 5.297], [2.248, 3.97, 10.224], [6.93, 0.4, 15.782], [7.205, 8.192, 15.45], [7.421, 6.608, 15.861], [6.318, 6.711, 5.118], [3.818, 3.568, 9.986], [1.421, 1.264, 5.372], [6.029, 1.199, 10.299], [6.534, 1.057, 5.797], [5.37, 5.598, 5.81], [4.047, 9.967, 10.05], [4.363, 4.864, 9.203], [1.121, 9.232, 10.902], [0.625, 3.424, 12.131], [9.181, 1.003, 5.438], [1.27, 0.757, 8.669], [7.308, 3.28, 11.367], [4.667, 3.308, 11.343], [0.269, 9.429, 5.573], [5.67, 9.144, 5.605], [10.296, 8.34, 11.168], [3.76, 7.42, 9.163], [2.613, 5.385, 7.413], [8.223, 6.91, 11.994], [7.86, 4.992, 7.974], [8.038, 2.604, 7.155], [4.689, 8.291, 13.304], [3.978, 0.631, 5.573], [2.709, 4.539, 6.029], [9.167, 6.268, 9.795], [3.85, 8.402, 10.48], [3.137, 3.019, 6.326], [5.168, 0.045, 7.87], [8.206, 8.943, 8.197], [1.165, 9.81, 9.378], [0.126, 0.5, 5.955], [1.202, 4.577, 5.436], [2.591, 0.856, 7.742], [1.979, 2.85, 16.867], [9.595, 8.329, 7.618], [6.825, 8.054, 5.879], [4.937, 8.089, 11.67], [2.78, 1.459, 6.241], [3.989, 2.143, 9.201], [8.992, 4.563, 5.634], [8.924, 7.606, 10.724], [10.44, 6.802, 5.644], [2.504, 6.886, 15.989], [10.389, 5.257, 6.117], [3.341, 5.986, 14.87], [3.793, 6.082, 8.253], [1.351, 10.447, 11.907], [9.863, 3.874, 9.917], [5.995, 2.322, 11.528], [3.939, 5.173, 5.141], [8.042, 10.459, 7.631], [7.034, 8.044, 7.508], [0.086, 0.824, 7.568], [4.993, 6.322, 7.21], [9.786, 8.22, 6.003], [7.77, 4.099, 6.624], [8.136, 8.714, 9.794], [9.235, 4.966, 8.844], [4.81, 0.714, 9.327], [6.305, 4.276, 5.966], [5.329, 0.082, 6.247], [0.808, 3.279, 10.521], [7.97, 1.132, 6.52], [10.423, 5.112, 7.752], [2.376, 8.224, 11.121], [9.515, 5.348, 18.263], [7.177, 1.929, 18.07], [5.635, 6.998, 23.828], [1.627, 3.556, 19.98], [10.271, 6.408, 15.621], [3.198, 0.405, 16.328], [4.203, 5.026, 18.317], [6.957, 7.077, 19.483], [8.397, 1.746, 22.066], [1.677, 8.743, 23.454], [4.264, 10.494, 22.355], [5.528, 2.949, 15.66], [9.511, 3.496, 22.355], [6.578, 4.646, 15.759], [5.675, 5.241, 21.872], [2.046, 1.232, 19.036], [10.015, 10.474, 20.118], [9.688, 6.99, 20.274], [8.076, 6.992, 23.88], [2.825, 10.494, 23.879], [3.148, 5.245, 22.067], [1.659, 6.988, 19.836], [0.384, 6.996, 23.826], [4.476, 1.787, 18.254], [5.635, 3.494, 23.83], [0.427, 8.742, 21.869], [2.825, 3.494, 23.882], [1.676, 5.244, 23.454], [8.076, 10.493, 23.878], [6.929, 8.743, 23.455], [1.344, 9.906, 14.587], [1.677, 1.742, 23.454], [4.512, 6.946, 20.212], [0.425, 5.245, 21.868], [4.476, 10.465, 20.197], [0.3, 8.597, 19.653], [6.844, 5.066, 17.911], [3.148, 1.745, 22.066], [8.399, 8.743, 22.065], [8.396, 5.245, 22.064], [8.096, 6.874, 17.874], [1.617, 5.134, 18.021], [8.669, 8.806, 15.109], [4.746, 5.532, 15.519], [8.076, 3.496, 23.882], [5.675, 1.736, 21.872], [5.676, 5.168, 19.712], [0.425, 1.735, 21.87], [8.318, 3.552, 18.457], [9.589, 8.322, 17.969], [6.928, 1.742, 23.456], [5.777, 8.744, 19.75], [3.376, 10.468, 18.269], [3.018, 3.336, 18.553], [0.346, 1.863, 19.762], [0.465, 5.303, 19.761], [4.262, 3.495, 22.358], [5.886, 1.71, 19.687], [2.825, 6.994, 23.88], [5.676, 8.742, 21.872], [4.447, 3.44, 20.247], [9.514, 10.495, 22.353], [6.928, 5.244, 23.456], [3.148, 8.744, 22.065], [0.385, 3.496, 23.824], [4.263, 6.996, 22.355], [5.635, 10.495, 23.828], [0.384, 10.494, 23.826], [3.957, 9.751, 13.473], [1.378, 1.232, 15.779], [9.613, 3.571, 20.23], [9.513, 6.995, 22.353], [0.395, 2.81, 14.788], [1.807, 9.024, 18.273], [5.156, 1.137, 14.925], [4.509, 8.737, 18.181], [5.877, 1.605, 12.954], [2.367, 4.757, 14.309], [10.403, 0.108, 16.568], [6.014, 8.377, 14.318], [8.483, 4.742, 12.3], [0.198, 4.454, 16.297], [7.346, 4.647, 13.874], [2.545, 1.709, 13.868], [8.25, 0.144, 17.374], [3.719, 7.06, 13.689], [3.082, 6.951, 18.171], [2.364, 0.001, 13.287], [9.834, 2.217, 18.064], [6.964, 10.333, 19.443], [1.658, 3.271, 13.605], [0.262, 8.46, 15.773], [8.504, 3.902, 16.352], [7.027, 8.61, 17.075], [6.931, 3.53, 19.988]]}, "structure_after_r2SCAN": {"cell_angstrom": [10.5, 10.5, 29.0], "elements": "O O O O Si O O Si O O O Si O O Si O O Si O O O O O O O O O O Si O Si O Si O O Si O Si O O O O Si O Si O O Si O O Si Si Si O O Si O O O O O Si Si O Si Si O Si Si Si O O O O O O O O O O O Hf Hf O Hf Hf O O O O O O O O O O O O O Hf O Hf O Hf O O O Hf O O O O Hf O O O O O Hf O Hf O Hf Hf Hf Hf Hf Hf Hf Hf O O O Hf Hf O O Hf O O O Hf O Hf O O Ce O O O O O Ce Ce O O Ce O Ce Al O O Al Ce O O O", "tags": "10111101010011110011001101001001100010001001010101010111000000010100100111211111222121211122212122222212121112221111221211211111212212222222111211111111111111111111111", "positions_angstrom": [[0.981, 1.811, 9.809], [8.316, 8.392, 5.297], [2.156, 3.977, 10.17], [6.11, 0.076, 15.73], [6.446, 7.962, 15.542], [6.82, 6.416, 15.919], [6.318, 6.711, 5.118], [3.735, 3.577, 9.978], [1.421, 1.264, 5.372], [5.949, 1.214, 10.359], [6.534, 1.057, 5.797], [5.37, 5.598, 5.81], [3.993, 9.965, 10.039], [4.332, 4.881, 9.238], [0.956, 9.198, 10.782], [0.449, 3.338, 12.023], [9.181, 1.003, 5.438], [1.27, 0.757, 8.669], [7.161, 3.219, 11.732], [4.534, 3.304, 11.364], [0.269, 9.429, 5.573], [5.67, 9.144, 5.605], [10.185, 8.271, 11.128], [3.708, 7.436, 9.129], [2.613, 5.385, 7.413], [8.033, 6.956, 11.967], [7.86, 4.992, 7.974], [8.038, 2.604, 7.155], [4.083, 8.128, 13.301], [3.978, 0.631, 5.573], [2.709, 4.539, 6.029], [9.13, 6.252, 9.804], [3.708, 8.408, 10.441], [3.137, 3.019, 6.326], [5.168, 0.045, 7.87], [8.206, 8.943, 8.197], [1.106, 9.766, 9.278], [0.126, 0.5, 5.955], [1.202, 4.577, 5.436], [2.591, 0.856, 7.742], [1.054, 2.625, 16.666], [9.595, 8.329, 7.618], [6.825, 8.054, 5.879], [4.625, 8.009, 11.753], [2.78, 1.459, 6.241], [3.962, 2.16, 9.182], [8.992, 4.563, 5.634], [8.807, 7.568, 10.687], [10.44, 6.802, 5.644], [1.475, 6.778, 15.75], [10.389, 5.257, 6.117], [2.548, 5.935, 14.779], [3.793, 6.082, 8.253], [1.056, 10.436, 11.769], [9.8, 3.794, 9.807], [5.811, 2.283, 11.632], [3.939, 5.173, 5.141], [8.042, 10.459, 7.631], [7.034, 8.044, 7.508], [0.086, 0.824, 7.568], [4.993, 6.322, 7.21], [9.786, 8.22, 6.003], [7.77, 4.099, 6.624], [8.066, 8.712, 9.784], [9.235, 4.966, 8.844], [4.772, 0.722, 9.323], [6.305, 4.276, 5.966], [5.329, 0.082, 6.247], [0.714, 3.259, 10.452], [7.97, 1.132, 6.52], [10.423, 5.112, 7.752], [2.218, 8.223, 11.034], [8.675, 5.034, 17.975], [6.283, 1.64, 17.878], [4.58, 6.717, 23.571], [0.673, 3.283, 19.738], [9.426, 5.892, 14.71], [2.292, 0.126, 16.15], [3.313, 4.742, 18.108], [5.97, 6.798, 19.479], [7.342, 1.466, 21.808], [0.622, 8.463, 23.197], [3.208, 10.214, 22.098], [4.665, 2.928, 15.518], [8.456, 3.216, 22.098], [5.717, 4.614, 15.63], [4.62, 4.961, 21.615], [1.11, 0.979, 18.784], [9.042, 10.192, 19.791], [8.617, 6.73, 19.931], [7.021, 6.712, 23.623], [1.77, 10.214, 23.621], [2.093, 4.964, 21.809], [0.669, 6.683, 19.666], [-0.671, 6.716, 23.569], [3.572, 1.537, 18.008], [4.58, 3.213, 23.572], [-0.628, 8.462, 21.612], [1.77, 3.213, 23.625], [0.621, 4.963, 23.197], [7.021, 10.213, 23.621], [5.874, 8.463, 23.198], [0.553, 9.67, 14.331], [0.622, 1.462, 23.197], [3.483, 6.695, 19.941], [-0.63, 4.964, 21.611], [3.502, 10.188, 19.948], [-0.577, 8.323, 19.422], [6.013, 4.891, 17.805], [2.093, 1.465, 21.808], [7.344, 8.463, 21.808], [7.341, 4.965, 21.807], [7.33, 6.628, 18.031], [0.749, 4.906, 17.794], [7.85, 8.63, 15.066], [3.906, 5.633, 15.601], [7.021, 3.215, 23.624], [4.62, 1.456, 21.615], [4.744, 4.908, 19.507], [-0.63, 1.455, 21.613], [7.388, 3.278, 18.197], [8.903, 7.955, 17.666], [5.873, 1.462, 23.199], [4.855, 8.509, 19.501], [2.47, 10.198, 18.07], [2.121, 3.08, 18.338], [-0.586, 1.586, 19.518], [-0.448, 4.996, 19.508], [3.207, 3.215, 22.101], [4.945, 1.456, 19.472], [1.77, 6.713, 23.622], [4.621, 8.462, 21.614], [3.47, 3.147, 20.022], [8.458, 10.215, 22.096], [5.873, 4.964, 23.199], [2.093, 8.464, 21.808], [-0.67, 3.216, 23.567], [3.208, 6.716, 22.098], [4.58, 10.215, 23.57], [-0.671, 10.214, 23.569], [3.385, 9.6, 13.504], [0.532, 0.986, 15.609], [8.639, 3.286, 19.96], [8.458, 6.714, 22.096], [-0.325, 2.635, 14.529], [0.988, 8.757, 18.208], [4.475, 1.038, 14.848], [3.627, 8.478, 17.904], [5.467, 1.488, 12.993], [1.748, 4.591, 14.288], [9.623, -0.22, 16.361], [5.282, 8.085, 14.422], [7.983, 4.924, 12.693], [-0.629, 4.274, 15.988], [6.33, 4.895, 13.752], [1.966, 1.525, 13.895], [7.484, -0.096, 17.303], [2.993, 6.949, 13.57], [2.194, 6.698, 18.004], [1.808, -0.162, 13.277], [8.908, 1.899, 17.809], [6.037, 10.106, 19.338], [1.146, 3.092, 13.571], [-0.594, 8.17, 15.399], [7.582, 3.666, 16.082], [6.256, 8.366, 17.175], [5.976, 3.258, 19.75]]}, "run_times": ["melt and quench of 2 cells with the learned potential PET-MAD, 64 runs (167 atoms): 2,063 to 5,557 s each on 4 vCPUs (AMD EPYC, Intel Xeon).", "r²SCAN relaxation, 128 runs (167 atoms): 404 to 10,695 s each on 16 vCPUs (AMD EPYC, Intel Xeon).", "HSE06 single point, 3 runs (167 atoms): 471 to 1,102 s each on 16 vCPUs (AMD EPYC, Intel Xeon)."]}